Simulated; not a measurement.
{"layers_of": "C2H4", "formula": "C2H4", "series": "Only the coverage changes.", "face": "Rh(100)", "about": "Part of a network of reactions for the thermal atomic layer deposition of Rh on itself. The slab was cut from the crystal at rev-vdW-DF2's lattice (a = 3.811 Å), and is 7.6 Å thick, with its lowest 60% of atoms held. In rev-vdW-DF2 its surface energy is 14% above that of the lowest face that was tried, (111). In rev-vdW-DF2's tests of this slab with Cl, CO and an adatom, a finer k-mesh than the energies' moved an energy of adsorption by up to 0.01 eV (0.6%), a wider cell (where the site was the same) by 0.007 eV (0.4%), and more held layers by 0.02 eV (1.1%), where the percentages are of those energies' mean size.", "method": "Plane-wave PAW DFT in our DFT code. rev-vdW-DF2 made the structures and vibrations, from starts that learned potentials proposed, and r²SCAN+rVV10, optB88-vdW and RPBE are single points on those structures. optB88-vdW is close kin to rev-vdW-DF2, so their agreement shows little. RPBE has no dispersion, so it binds large fragments too weakly, to the slab and to each other. A star marks what is adsorbed. Energies are electronic, with no zero-point energy unless they say so. PET-MAD ran with D3 dispersion. The slab is Rh80, with its lowest 48 atoms held, in a cell of 1.16 nm² by 25 Å, with a dipole correction. Its k-mesh is 2×2 shifted for structures and 3×3 for energies, which are extrapolated from a Gaussian smearing of 0.2 eV. Each energy had a search for lower electronic states. rev-vdW-DF2's also tested for a magnet, and the other methods have spin only where it found one. Each layer is the lowest that was found with every copy whole and touching the slab, and with no atom of the slab over about 1.8 Å from its site. It has to repeat with the cell, so an order that doesn't fit is missed. Copies may not come within bonding distance, of about 1.25 single bonds, except by metal, Si or B atoms, or as bare P. Nothing here tests a layer against breaking up, or against a compound of the film.", "known_errors": ["Against 9 binding energies of H, O and small molecules on Ru, Rh and Ir, derived from measurements, the mean absolute error was 0.33 eV (29% of the mean size) in rev-vdW-DF2, 0.49 (43%) in r²SCAN+rVV10, 0.33 (29%) in optB88-vdW and 0.29 (25%) in RPBE. In rev-vdW-DF2, all of them were too strong. RPBE's error is mostly that of NH₃ and two alkanes, which it binds too weakly or not at all. In rev-vdW-DF2, 7 differences between them of over 0.2 eV (0.61 on average) were 25% off, and 100% had the right sign. So rev-vdW-DF2 missed our pass mark (0.2 eV and 25%, with differences under 50% off and 85% right in sign). Trends between faces are barely tested. No measured case had a halogen, a precursor or a large ligand, or was on Mo or a compound.", "Against the 7 densest layers seen in vacuum on Ru and Rh, the mean absolute error was 0.10 of a layer (17% of the mean size) in rev-vdW-DF2, 0.14 (23%) in r²SCAN+rVV10, 0.10 (17%) in optB88-vdW and 0.08 (14%) in RPBE. Ours end where one more molecule binds by under 30 kT, partly at assumed temperatures, and Cl's and Br's were 56% and 31% too dense in rev-vdW-DF2, though slow sticking may limit the measured ones. Against 2 measured falls of binding with coverage on Ru, the mean absolute error was 0.18 eV (41% of the mean size) in rev-vdW-DF2, 0.15 (34%) in r²SCAN+rVV10, 0.18 (40%) in optB88-vdW and 0.07 (16%) in RPBE. So rev-vdW-DF2 met our pass mark (20% in the layers, and 0.2 eV and 50% in the falls). No measured case was of a large ligand, or on Mo or a compound.", "For 42 random fragments and faces, a search twice as long from another seed differed by 0.010 eV a copy on average over 216 counts (4% of their mean change with coverage), and 0.24 at worst, where no atom of the slab had moved by over 0.8 Å. Where one had, it was 0.037 eV a copy on average over 69 counts (11% of their mean change with coverage), and 0.23 at worst.", "In 54 random cases with no spin in the narrower cells, VASP's r²SCAN+rVV10 gave the changes in a copy's mean energy with coverage within 0.011 eV of this program's on average (2.4% of their mean size), and 0.05 eV at worst."], "search": "At each count the learned potential PET-MAD began 64 to 96 relaxations, of ordered and random arrangements and of changes to the lowest. Another learned potential also ranked the lowest, with short anneals. DFT relaxed up to 5 of each count, and a lower one may exist.", "reaction": "C2H4(g) → C2H4*", "how_to_read": "A further copy's energy is the mean for those added since the row before. Structures have z from the clean slab's highest atom, and leave out H. Distances between copies leave out H.", "clean_face_in_rev-vdW-DF2": {"sides_Å": [[10.78, 0.0], [0.0, 10.78]], "repeats_of_its_smallest_cell": 16, "work_function_eV": 5.37, "highest_atoms_Å": "Rh 1.35 1.35 -1.82; Rh 1.35 4.04 -1.82; Rh 1.35 6.74 -1.82; Rh 1.35 9.43 -1.82; Rh 4.04 1.35 -1.82; Rh 4.04 4.04 -1.82; Rh 4.04 6.74 -1.82; Rh 4.04 9.43 -1.82; Rh 6.74 1.35 -1.82; Rh 6.74 4.04 -1.82; Rh 6.74 6.74 -1.82; Rh 6.74 9.43 -1.82; Rh 9.43 1.35 -1.82; Rh 9.43 4.04 -1.82; Rh 9.43 6.74 -1.82; Rh 9.43 9.43 -1.82; Rh 0.00 0.00 0.00; Rh 0.00 2.70 0.00; Rh 0.00 5.39 0.00; Rh 0.00 8.09 0.00; Rh 2.70 0.00 0.00; Rh 2.70 2.70 0.00; Rh 2.70 5.39 0.00; Rh 2.70 8.09 0.00; Rh 5.39 0.00 0.00; Rh 5.39 2.70 0.00; Rh 5.39 5.39 0.00; Rh 5.39 8.09 0.00; Rh 8.09 0.00 0.00; Rh 8.09 2.69 0.00; Rh 8.08 5.39 0.00; Rh 8.09 8.09 0.00"}, "layers": [{"copies": 1, "per_nm²": 0.9, "each_further_copy_eV": {"rev-vdW-DF2": -1.43, "r²SCAN+rVV10": -1.67, "optB88-vdW": -1.4, "RPBE": -0.66, "range": "1.01 eV, 78% of their mean size (0.27 eV without RPBE)", "signs": "agree"}, "in_rev-vdW-DF2": {"copies_by_their_bonds": {"C to 1 Rh (×2)": 1}, "bonds_to_the_slab_Å": {"C–Rh": "2.13"}, "mean_bader_charge_e": -0.09, "work_function_eV": 5.03, "largest_move_of_a_slab_atom_Å": 0.06, "structure_Å": "C 5.38 7.47 2.10; C 5.40 6.01 2.10"}}, {"copies": 2, "per_nm²": 1.7, "each_further_copy_eV": {"rev-vdW-DF2": -1.42, "r²SCAN+rVV10": -1.66, "optB88-vdW": -1.39, "RPBE": -0.61, "range": "1.05 eV, 83% of their mean size (0.27 eV without RPBE)", "signs": "agree"}, "mean_of_all_copies_eV": {"rev-vdW-DF2": -1.43, "r²SCAN+rVV10": -1.66, "optB88-vdW": -1.39, "RPBE": -0.63}, "in_rev-vdW-DF2": {"copies_by_their_bonds": {"C to 1 Rh (×2)": 2}, "bonds_to_the_slab_Å": {"C–Rh": "2.13"}, "to_the_nearest_other_copy_Å": "3.93", "mean_bader_charge_e": -0.11, "work_function_eV": 4.78, "largest_move_of_a_slab_atom_Å": 0.07, "structure_Å": "C 5.40 2.07 2.10; C 5.38 0.62 2.10; C 5.40 7.47 2.10; C 5.38 6.01 2.10"}}, {"copies": 3, "per_nm²": 2.6, "each_further_copy_eV": {"rev-vdW-DF2": -1.38, "r²SCAN+rVV10": -1.61, "optB88-vdW": -1.35, "RPBE": -0.55, "range": "1.06 eV, 87% of their mean size (0.26 eV without RPBE)", "signs": "agree"}, "mean_of_all_copies_eV": {"rev-vdW-DF2": -1.41, "r²SCAN+rVV10": -1.65, "optB88-vdW": -1.38, "RPBE": -0.61}, "in_rev-vdW-DF2": {"copies_by_their_bonds": {"C to 1 Rh (×2)": 3}, "bonds_to_the_slab_Å": {"C–Rh": "2.12 to 2.13"}, "to_the_nearest_other_copy_Å": "3.63 to 3.93", "mean_bader_charge_e": -0.13, "work_function_eV": 4.58, "largest_move_of_a_slab_atom_Å": 0.07, "structure_Å": "C 6.01 2.70 2.10; C 7.46 2.68 2.10; C 0.63 2.63 2.10; C 2.08 2.48 2.10; C 2.70 7.52 2.10; C 2.69 6.06 2.10"}}, {"copies": 4, "per_nm²": 3.4, "each_further_copy_eV": {"rev-vdW-DF2": -1.37, "r²SCAN+rVV10": -1.6, "optB88-vdW": -1.35, "RPBE": -0.53, "range": "1.07 eV, 88% of their mean size (0.25 eV without RPBE)", "signs": "agree"}, "mean_of_all_copies_eV": {"rev-vdW-DF2": -1.4, "r²SCAN+rVV10": -1.64, "optB88-vdW": -1.37, "RPBE": -0.59}, "in_rev-vdW-DF2": {"copies_by_their_bonds": {"C to 1 Rh (×2)": 4}, "bonds_to_the_slab_Å": {"C–Rh": "2.12 to 2.13"}, "to_the_nearest_other_copy_Å": "3.63", "mean_bader_charge_e": -0.15, "work_function_eV": 4.42, "largest_move_of_a_slab_atom_Å": 0.07, "structure_Å": "C 6.03 2.64 2.10; C 7.48 2.49 2.10; C 0.64 2.64 2.10; C 2.09 2.49 2.10; C 2.70 7.52 2.10; C 2.70 6.06 2.09; C 8.09 6.06 2.09; C 8.09 7.52 2.10"}}, {"copies": 5, "per_nm²": 4.3, "each_further_copy_eV": {"rev-vdW-DF2": -1.28, "r²SCAN+rVV10": -1.51, "optB88-vdW": -1.25, "RPBE": -0.29, "range": "1.22 eV, 113% of their mean size (0.26 eV without RPBE)", "signs": "agree"}, "mean_of_all_copies_eV": {"rev-vdW-DF2": -1.38, "r²SCAN+rVV10": -1.61, "optB88-vdW": -1.35, "RPBE": -0.53}, "in_rev-vdW-DF2": {"copies_by_their_bonds": {"C to 1 Rh (×2)": 5}, "bonds_to_the_slab_Å": {"C–Rh": "2.11 to 2.14"}, "to_the_nearest_other_copy_Å": "3.52 to 3.61", "mean_bader_charge_e": -0.17, "work_function_eV": 4.34, "largest_move_of_a_slab_atom_Å": 0.08, "structure_Å": "C 0.54 3.02 2.07; C 1.95 2.66 2.09; C 2.77 7.57 2.10; C 2.78 6.11 2.09; C 5.26 0.63 2.10; C 5.52 2.07 2.10; C 8.00 7.37 2.09; C 8.01 5.91 2.10; C 10.25 10.45 2.07; C 8.83 10.81 2.09"}}, {"copies": 6, "per_nm²": 5.2, "each_further_copy_eV": {"rev-vdW-DF2": -0.97, "r²SCAN+rVV10": -1.32, "optB88-vdW": -0.84, "RPBE": 0.29, "range": "1.61 eV, 188% of their mean size (0.48 eV without RPBE)", "signs": "differ, but only by RPBE's"}, "mean_of_all_copies_eV": {"rev-vdW-DF2": -1.31, "r²SCAN+rVV10": -1.56, "optB88-vdW": -1.26, "RPBE": -0.39}, "in_rev-vdW-DF2": {"copies_by_their_bonds": {"C to 1 Rh (×2)": 4, "C to 1 Rh; C to 2 Rh": 2}, "bonds_to_the_slab_Å": {"C–Rh": "2.11 to 2.48"}, "to_the_nearest_other_copy_Å": "3.46 to 3.62", "mean_bader_charge_e": -0.2, "work_function_eV": 4.17, "largest_move_of_a_slab_atom_Å": 0.12, "structure_Å": "C 4.24 8.15 1.95; C 5.33 9.08 2.00; C 6.54 5.32 1.95; C 5.45 4.40 2.00; C 2.57 2.01 2.07; C 2.43 0.55 2.08; C 10.32 8.41 2.06; C 8.89 8.07 2.08; C 8.35 2.15 2.08; C 8.22 0.69 2.07; C 1.89 5.40 2.08; C 0.46 5.07 2.06"}}, {"copies": 7, "per_nm²": 6.0, "each_further_copy_eV": {"rev-vdW-DF2": -0.16, "r²SCAN+rVV10": -0.37, "optB88-vdW": -0.14, "RPBE": 1.11, "range": "1.48 eV, 333% of their mean size (0.23 eV without RPBE)", "signs": "differ, but only by RPBE's"}, "mean_of_all_copies_eV": {"rev-vdW-DF2": -1.14, "r²SCAN+rVV10": -1.39, "optB88-vdW": -1.1, "RPBE": -0.18}, "in_rev-vdW-DF2": {"copies_by_their_bonds": {"C to 1 Rh (×2)": 6, "C to 1 Rh; C to 2 Rh; H to 1 Rh": 1}, "bonds_to_the_slab_Å": {"C–Rh": "2.10 to 2.49", "H–Rh": "1.99"}, "to_the_nearest_other_copy_Å": "3.10 to 3.36", "mean_bader_charge_e": -0.19, "work_function_eV": 4.23, "largest_move_of_a_slab_atom_Å": 0.17, "structure_Å": "C 10.33 0.69 2.02; C 10.01 2.11 1.93; C 6.49 0.52 1.78; C 6.04 1.91 1.96; C 3.12 7.98 2.08; C 4.55 8.29 2.08; C 11.40 5.19 2.22; C 9.98 5.20 2.19; C 6.40 5.37 2.12; C 5.02 5.04 2.25; C 10.20 8.33 2.09; C 8.74 8.35 2.08; C 2.94 0.62 2.07; C 2.63 2.05 2.09"}}, {"copies": 8, "per_nm²": 6.9, "each_further_copy_eV": {"rev-vdW-DF2": 0.57, "r²SCAN+rVV10": 0.29, "optB88-vdW": 0.66, "RPBE": 2.04, "range": "1.75 eV, 197% of their mean size (0.37 eV without RPBE)", "signs": "agree"}, "mean_of_all_copies_eV": {"rev-vdW-DF2": -0.93, "r²SCAN+rVV10": -1.18, "optB88-vdW": -0.88, "RPBE": 0.1}, "in_rev-vdW-DF2": {"copies_by_their_bonds": {"C to 1 Rh (×2)": 6, "C to 1 Rh; C to 2 Rh": 2}, "bonds_to_the_slab_Å": {"C–Rh": "2.11 to 2.52"}, "to_the_nearest_other_copy_Å": "3.09 to 3.20", "mean_bader_charge_e": -0.19, "work_function_eV": 4.25, "largest_move_of_a_slab_atom_Å": 0.17, "structure_Å": "C 2.01 0.52 2.04; C 0.58 0.26 2.05; C 7.94 1.19 2.01; C 8.26 -0.17 2.27; C 3.38 3.48 1.94; C 4.59 2.66 2.03; C 8.77 7.57 2.04; C 10.20 7.83 2.05; C 7.40 4.61 1.94; C 6.20 5.43 2.03; C 2.52 8.25 2.27; C 2.85 6.90 2.01; C 5.22 10.14 2.05; C 5.56 8.72 2.05; C 0.07 4.76 2.06; C -0.07 3.32 2.06"}}, {"copies": 9, "per_nm²": 7.7, "each_further_copy_eV": {"rev-vdW-DF2": 3.44, "r²SCAN+rVV10": 3.2, "optB88-vdW": 3.65, "RPBE": 4.79, "range": "1.59 eV, 42% of their mean size (0.45 eV without RPBE)", "signs": "agree"}, "mean_of_all_copies_eV": {"rev-vdW-DF2": -0.44, "r²SCAN+rVV10": -0.69, "optB88-vdW": -0.38, "RPBE": 0.62}, "in_rev-vdW-DF2": {"copies_by_their_bonds": {"C to 1 Rh (×2)": 5, "C to 1 Rh; C to 2 Rh": 2, "C to 2 Rh (×2); H to 1 Rh; H to 2 Rh": 1, "C to 1 Rh; C to 2 Rh; H to 1 Rh": 1}, "bonds_to_the_slab_Å": {"C–Rh": "2.09 to 2.44", "H–Rh": "1.76 to 1.98"}, "to_the_nearest_other_copy_Å": "2.66 to 2.96", "mean_bader_charge_e": -0.19, "work_function_eV": 3.91, "largest_move_of_a_slab_atom_Å": 0.54, "structure_Å": "C 10.63 4.44 2.06; C 10.22 5.76 2.21; C 7.69 8.15 2.22; C 8.01 9.47 1.84; C 5.11 -0.04 2.32; C 5.44 1.28 1.97; C 1.20 1.94 1.69; C 2.44 1.25 1.79; C 0.08 8.58 2.06; C 0.24 10.01 2.13; C 5.71 4.66 2.05; C 6.87 5.36 1.69; C 8.03 2.93 2.79; C 8.69 1.74 2.48; C 4.57 7.92 2.02; C 3.14 8.18 2.03; C 2.98 3.81 2.33; C 2.78 5.23 2.10"}}], "denser_layers": "With 10 copies DFT's relaxations left no such layer: a copy broke up (3 starts). Beyond 8 in the cell further copies are unbound against C2H4(g) in every method, so those rows are forced packings. A real layer may saturate well before that.", "lower_structures": ["In rev-vdW-DF2, with 9 in the cell, a start in which a copy rose out of contact with the slab ended 2.00 eV a cell lower, so that layer is at best metastable."], "whether_the_methods_agree_on_further_copies": {"margin_eV": 0.05, "on_each_member's_sign": {"agree": 7, "disagree": 2}, "on_each_pair's_order": {"agree": 30, "disagree": 0, "too_close_to_tell": 6}}, "run_times": ["a search for a fragment's layers with the learned potential PET-MAD (140 atoms): 4,866 s on 16 vCPUs (Intel Xeon).", "anneals by molecular dynamics, and relaxations with a learned potential, and not DFT, 10 runs (86 to 140 atoms): 100 to 147 s each on one shared H100.", "relaxations with a learned potential, and not DFT, 10 runs (86 to 140 atoms): 1 to 4 s each on one shared H100.", "rev-vdW-DF2 relaxation of a slab in our DFT code, 41 runs (80 to 140 atoms): 67 to 1,658 s each on 16 vCPUs (AMD EPYC, Intel Xeon).", "rev-vdW-DF2 single point on a slab in our DFT code, with a search for lower electronic states, 11 runs (80 to 134 atoms): 36 to 1,866 s each on 16 vCPUs (AMD EPYC, Intel Xeon).", "r²SCAN+rVV10 single point on a slab in our DFT code, with a search for lower electronic states, 10 runs (80 to 134 atoms): 157 to 434 s each on 16 vCPUs (AMD EPYC, Intel Xeon).", "optB88-vdW single point on a slab in our DFT code, with a search for lower electronic states, 10 runs (80 to 134 atoms): 70 to 215 s each on 16 vCPUs (AMD EPYC, Intel Xeon).", "RPBE single point on a slab in our DFT code, with a search for lower electronic states, 10 runs (80 to 134 atoms): 43 to 193 s each on 16 vCPUs (AMD EPYC, Intel Xeon)."]}